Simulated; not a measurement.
{"material": "amorphous Ge₄₆S₄₀Te₁₄", "nominal_atomic_percent": {"Ge": 46.0, "S": 40.0, "Te": 14.0}, "how_its_cells_were_made": "A learned potential (a NEP) cooled 6 melts of about 100 atoms (starting temperature 1200 K) at 0.7 K/ps, under 0.3 GPa, and another, PET-MAD, annealed them. VASP, in r²SCAN+rVV10 without spin, then relaxed each glass's atoms and volume at 0 K. The melts were cooled under a load, which was chosen to bring six trial glasses near their measured densities. So fast a quench leaves more disorder than a real glass has, and the composition may really crystallise or unmix.", "cell": "Number 5 of 6. One cell's values scatter about the glass's.", "atoms_in_the_cell": {"Ge": 46, "S": 40, "Te": 14}, "structure": {"method": "A learned potential's quench, last relaxed in r²SCAN+rVV10 by our DFT code.", "cubic_cell_side_angstrom": 13.713, "positions_angstrom": {"Ge": [[7.82, 8.64, 7.99], [4.74, 13.25, 2.59], [12.47, 6.17, 8.76], [2.38, 9.97, 8.89], [4.28, 12.05, 13.43], [11.31, 6.21, 1.08], [8.61, 3.47, 8.03], [11.73, 13.4, 7.96], [1.26, 7.36, 5.29], [0.06, 3.96, 11.21], [5.24, 7.41, 1.33], [5.05, 6.45, 6.39], [13.07, 12.98, 0.82], [6.86, 13.29, 8.22], [4.59, 7.69, 11.58], [3.89, 0.45, 5.65], [12.05, 1.01, 4.74], [6.81, 12.46, 3.8], [7.03, 4.32, 4.18], [10.99, 1.74, 11.82], [12.73, 10.25, 4.89], [10.24, 3.45, 2.84], [0.07, 2.77, 1.36], [6.21, 10.65, 12.8], [6.64, 10.86, 7.35], [7.13, 5.61, 1.15], [3.64, 3.73, 1.37], [5.54, 5.33, 11.35], [9.79, 6.23, 8.4], [11.33, 9.57, 6.95], [1.28, 5.77, 2.92], [0.66, 7.97, 11.68], [9.12, 8.58, 0.72], [0.4, 12.17, 5.64], [13.29, 1.89, 8.32], [12.3, 9.71, 1.31], [2.81, 13.55, 8.7], [5.28, 2.22, 11.07], [1.12, 13.66, 11.82], [8.18, 13.47, 0.05], [10.37, 5.01, 12.72], [7.17, 9.9, 1.23], [4.26, 9.96, 7.16], [13.61, 4.42, 5.78], [6.29, 0.82, 6.18], [12.98, 8.53, 8.41]], "S": [[5.89, 9.42, 10.94], [0.63, 9.08, 3.89], [1.82, 1.38, 10.27], [9.82, 7.32, 2.41], [0.39, 0.3, 4.29], [4.02, 4.06, 10.31], [7.53, 10.89, 5.25], [8.13, 11.85, 2.0], [13.09, 7.62, 1.01], [11.01, 1.34, 2.8], [4.23, 8.5, 5.51], [9.34, 4.19, 4.68], [5.2, 0.24, 9.63], [3.69, 1.25, 3.56], [12.13, 4.66, 2.56], [0.19, 12.4, 7.83], [1.35, 0.61, 0.21], [1.39, 3.8, 4.28], [12.77, 6.2, 11.09], [5.78, 9.17, 2.75], [2.7, 1.59, 7.1], [12.45, 3.17, 13.11], [10.93, 13.17, 5.79], [1.5, 4.61, 0.68], [6.25, 7.11, 8.36], [3.66, 8.25, 13.53], [0.32, 10.86, 0.6], [11.91, 2.99, 9.94], [1.1, 9.0, 7.16], [12.0, 2.82, 6.17], [6.93, 6.47, 4.99], [11.36, 10.66, 3.14], [12.71, 6.44, 5.54], [7.63, 0.73, 4.38], [7.81, 12.0, 12.04], [9.37, 8.25, 9.59], [5.45, 4.46, 13.53], [10.64, 9.94, 13.51], [13.29, 9.56, 10.36], [3.38, 11.69, 1.75]], "Te": [[0.95, 4.66, 8.15], [5.48, 0.66, 0.3], [8.94, 0.9, 9.06], [4.01, 5.82, 3.11], [8.91, 3.31, 0.62], [2.6, 11.54, 11.55], [6.19, 3.31, 6.8], [12.32, 13.03, 11.68], [3.07, 11.67, 5.32], [9.49, 7.8, 6.05], [7.64, 3.71, 10.66], [8.23, 6.9, 12.66], [2.76, 7.41, 9.76], [10.28, 11.3, 8.63]]}}, "density": {"method": "The volume that VASP's r²SCAN+rVV10 gave after the learned potential's quench.", "known_error": "It was about 4% under the measured density in 32 chalcogenide glasses and films.", "g_per_cm3": 4.13}, "thermal_conductivity": {"method": "Calculated by the harmonic theory of Allen and Feldman, in r²SCAN+rVV10 without spin, by our plane-wave PAW DFT code. That relaxed the cell's atoms again at its volume, to 0.003 eV/Å, and found its force constants by perturbation theory, at 300 eV and Γ. They were interpolated to 4×4×4 wavevectors, with the long-ranged forces of the Born charges. A mode's diffusivity sums its couplings to the others by the heat flux, and we gave that sum's delta function a Gaussian's standard deviation of 0.49 meV, which is four spacings of the lower half of the modes. The modes have Bose–Einstein statistics, and the structure is frozen at every temperature. Anharmonicity, the long free paths of sound waves, any electrons' heat and a film's interfaces are left out.", "known_error": "It usually reads low, and it failed its check on changes. For about 35 chalcogenide glasses and films at room temperature, it gave a median of about 0.75 of the measured value, and 0.6 to 1.15 for eight in ten. Most bulk selenides read about 0.7, as did Ge₂Sb₂Te₅, the best-measured film, while one laboratory's films and two Te-rich glasses mostly read high. It followed the changes among bulk Ge–Ga–Se glasses, but among like tellurides it did worse than assuming none. Other temperatures are unchecked, and many such glasses soften or crystallise below 600 K.", "at_300_k_w_per_m_k": 0.204, "along_x_y_and_z_at_300_k_w_per_m_k": [0.184, 0.237, 0.19], "by_temperature_w_per_m_k": {"100 K": 0.174, "150 K": 0.19, "200 K": 0.197, "250 K": 0.201, "300 K": 0.204, "400 K": 0.206, "500 K": 0.207, "600 K": 0.208}}, "dielectric_response": {"method": "Perturbation theory in r²SCAN+rVV10 by our DFT code, on one shifted k-point, with the ions' part from the harmonic modes at Γ. One soft mode can dominate that part in a cell.", "known_error": "These weren't checked against measurements, and defect levels in a quenched cell's gap can inflate them. In 99 chalcogenide cells the electronic constant was a median 6% above that of a method in VASP, and the static one 9%. In this cell, the program warned that the k-points may be too few for this response.", "electronic_dielectric_constant": 11.1, "static_dielectric_constant": 20.0, "mean_born_charges_e": {"Ge": 2.22, "S": -2.15, "Te": -1.16}}, "run_times": ["r²SCAN+rVV10 relaxation, perturbation theory with a field and Allen–Feldman sums in our DFT code (100 atoms): 707 s on 16 vCPUs (AMD EPYC)."]}